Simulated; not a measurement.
{"conductor": "MoP (WC type)", "space_group": "P-6m2 (187)", "shape": "a free-standing wire along [10-10]", "atoms_in_the_bare_cut's_repeat": "Mo22P22", "nominal_diameter_nm_at_r²SCAN's_lattice": 1.2, "series": ["The wires of MoP (WC type) along [10-10]", "Conductors' bare wires of about 1.25 nm in diameter"], "about": "The ballistic conductance counts the channels that are open along the current, with the atoms at rest. It's the most that this perfect periodic structure could pass, with ideal contacts, and isn't a resistivity: a real line conducts far less once it's longer than a mean free path, and roughness can scatter its surface's states most.", "method": "Plane-wave PAW DFT in VASP, in r²SCAN, PBEsol and RPBE, at 450 eV, with the datasets P and Mo_pv, about 11 Å of vacuum and no dipole correction. The structure is r²SCAN's, and in PBEsol and RPBE it's scaled evenly to that method's own bulk volume, without being relaxed again. The self-consistent run, which gives the work function, has a Gaussian smearing of 0.06 eV, and k-points that span 60 Å or more. In its fixed potential we took the bands and their slopes at 36 k-points in r²SCAN, on a mesh that is 3 times as fine near the Fermi level. Our own script then continued each level linearly across its cell of that mesh, found the chemical potential at 300 K, and averaged the number of open channels over the electrons' energies. The bulk's values are calculated likewise, along the same direction. The nominal diameter and cross-section are those of a cylinder that holds the conductor's atoms at the bulk's mean volume for an atom. The excess energy is at 0 K, over as much of the bulk crystal as its atoms make. 1 fΩ m² is 10⁻¹⁵ Ω m², and one quantum is 77.5 µS.", "structure_found_by": "Of the round cuts of about this diameter through the crystal, we took the one that breaks the fewest bonds for its girth and keeps near the formula, by a count of bonds and not by DFT. It keeps r²SCAN's bulk lattice along its axis, in the shortest repeat. PBEsol relaxed all its atoms, both as cut and from a shaken start with no symmetry. The shaken one ended no lower, to within 12 meV, so r²SCAN then relaxed the other. Longer repeats and other packings weren't searched, so it needn't be the lowest form, and a real wire might reconstruct or break up. r²SCAN's relaxation has 0.1 eV of smearing, and k-points that span 40 Å or more. With those it also tried a start with parallel moments and one with mixed signs. The cell is 0.240 eV lower with moments, so it was relaxed again with them, and the other methods start from those. Each method's final run also started from larger moments, whose state is taken, with no further relaxation, if it's over 3 meV lower. Another magnetic order may be lower still.", "tests": "Our sums gave free electrons' exact conductance within 1% in one, two and three dimensions, but they can miscount at a node or a small gap, usually upwards, unless the mesh there is very fine. Several metals' bulk conductances are within about 1% of those that a second code, our DFT code, gave by another method, and CoSi's and CuAl2's within 3%. A finer mesh moved most tested bulks' by at most about 1%. In six wires, of Cu, Ru, Mo, NiAl, CoSi and NbAs, a cutoff of 600 eV, 5 Å more vacuum or denser k-points in the self-consistent run moved r²SCAN's conductance by at most 1.3%, its excess energy by 0.2% and its work function by 0.09 eV (2%). Two other settings matter more. ", "lab_check": "The conductance hasn't been checked against measurements. The work functions missed our check, on 24 clean faces of ten elements, in films of 1.5 nm or more, against Derry, Kern and Worth's recommended values (as arXiv:1902.07811 quotes them). On average r²SCAN's were 0.28 eV (5.9%) off, PBEsol's 0.20 eV (4.2%) and RPBE's 0.41 eV (8.7%), mostly too low, where our mark was 5%. Their changes between faces were 38 to 43% off, against a mark of 35%, though about 89% had the right sign.", "doubts": ["Some of these results are doubtful; see the notes after them."], "results": {"r²SCAN": {"ballistic_conductance_along": {"[10-10]": {"in_quanta_of_2e2_over_h": 2.99, "per_area_of_the_cross_section_per_fOhm_m2": 0.204, "the_bulk's_per_fOhm_m2": 0.593, "over_the_bulk's": 0.344, "quanta_with_the_chemical_potential_shifted_by_eV": {"-0.2": 3.27, "-0.1": 2.82, "+0.1": 2.59, "+0.2": 1.84}, "percent_in_the_up_spin": 60, "conductivity_over_the_bulk's_if_all_states_had_one_lifetime": 0.0793}}, "density_of_states_at_the_chemical_potential_per_eV_and_atom_of_the_conductor": 0.59, "the_bulk's_density_of_states": 0.369, "work_function_eV": 4.39, "excess_energy_eV_per_atom": 0.753, "excess_energy_per_nominal_surface_J_m2": 2.51, "moments_in_the_atoms'_spheres_muB": {"least": -1.11, "most": 1.34, "sum": 2.41}}, "PBEsol": {"lengths_scaled_by": 0.993, "ballistic_conductance_along": {"[10-10]": {"in_quanta_of_2e2_over_h": 3.21, "per_area_of_the_cross_section_per_fOhm_m2": 0.223, "the_bulk's_per_fOhm_m2": 0.62, "over_the_bulk's": 0.359, "quanta_with_the_chemical_potential_shifted_by_eV": {"-0.2": 4.36, "-0.1": 3.9, "+0.1": 3.28, "+0.2": 3.08}, "percent_in_the_up_spin": 50, "conductivity_over_the_bulk's_if_all_states_had_one_lifetime": 0.0738}}, "density_of_states_at_the_chemical_potential_per_eV_and_atom_of_the_conductor": 0.688, "the_bulk's_density_of_states": 0.384, "work_function_eV": 4.41, "excess_energy_eV_per_atom": 0.809, "excess_energy_per_nominal_surface_J_m2": 2.74, "moments_in_the_atoms'_spheres_muB": {"least": -0.09, "most": 0.33, "sum": 0.89}}, "RPBE": {"lengths_scaled_by": 1.0061, "ballistic_conductance_along": {"[10-10]": {"in_quanta_of_2e2_over_h": 3.24, "per_area_of_the_cross_section_per_fOhm_m2": 0.219, "the_bulk's_per_fOhm_m2": 0.597, "over_the_bulk's": 0.367, "quanta_with_the_chemical_potential_shifted_by_eV": {"-0.2": 4.28, "-0.1": 4.3, "+0.1": 3.41, "+0.2": 2.53}, "percent_in_the_up_spin": 48, "conductivity_over_the_bulk's_if_all_states_had_one_lifetime": 0.081}}, "density_of_states_at_the_chemical_potential_per_eV_and_atom_of_the_conductor": 0.64, "the_bulk's_density_of_states": 0.408, "work_function_eV": 4.24, "excess_energy_eV_per_atom": 0.652, "excess_energy_per_nominal_surface_J_m2": 2.15, "moments_in_the_atoms'_spheres_muB": {"least": -0.46, "most": 0.77, "sum": 1.62}}, "PBEsol+SOC": {"no_result": "It's magnetic in PBEsol, and we added spin–orbit coupling only where there are no moments."}}, "agreement_on_the_conductance_per_area": {"[10-10]": {"range_across_methods_as_percent_of_their_mean": 8, "it_is": "below the bulk's in every method"}}, "inside_the_wire": {"about": "In r²SCAN. The shares of the conductance along [10-10] weigh each state by its projections on the atoms' spheres, which favour d orbitals.", "a_bond_joins_atoms_of_the_ideal_cut_within_A": 2.94, "percent_of_the_bulk's_bonds_lost": 20, "mean_change_in_a_bond's_length_percent": -0.6, "widest_distance_across_between_nuclei_A": 11.3, "percent_of_atoms_that_lost_a_bond": 59, "percent_of_the_conductance_on_those": 67}, "structure_in_r²SCAN": {"repeat_A": [[5.6048, 0.0, 0.0]], "currents'_directions": {"[10-10]": [1.0, 0.0, 0.0]}, "atoms_A": [["Mo", 0.007, 4.857, 9.786], ["P", 3.76, 6.47, 9.786], ["Mo", 2.812, 4.855, 11.416], ["Mo", 2.812, 4.856, 8.156], ["P", 0.957, 6.451, 11.402], ["P", 0.957, 6.451, 8.17], ["P", 3.744, 3.296, 9.786], ["Mo", 0.12, 8.03, 9.786], ["P", 0.927, 3.285, 11.373], ["P", 0.927, 3.285, 8.199], ["Mo", 2.822, 8.041, 11.39], ["Mo", 2.822, 8.042, 8.182], ["Mo", 0.038, 4.846, 13.042], ["Mo", 0.038, 4.846, 6.53], ["P", 3.823, 6.427, 12.985], ["P", 3.823, 6.427, 6.587], ["Mo", -0.009, 1.635, 9.786], ["P", 3.664, 3.195, 13.076], ["P", 3.664, 3.196, 6.496], ["Mo", 2.74, 1.71, 11.306], ["Mo", 2.74, 1.71, 8.266], ["Mo", 0.03, 7.994, 12.98], ["Mo", 0.03, 7.994, 6.592], ["P", 3.937, 9.614, 9.786], ["P", 0.922, 9.682, 11.642], ["P", 0.922, 9.683, 7.93], ["Mo", 2.571, 4.929, 14.351], ["Mo", 2.571, 4.929, 5.221], ["Mo", 0.034, 1.833, 12.932], ["Mo", 0.034, 1.834, 6.64], ["P", 0.746, 6.547, 14.804], ["P", 0.746, 6.547, 4.768], ["P", 1.133, 3.068, 14.512], ["P", 1.133, 3.068, 5.06], ["P", 3.675, 0.121, 9.786], ["P", 3.778, 9.696, 13.009], ["P", 3.778, 9.696, 6.563], ["Mo", 2.621, 7.955, 14.229], ["Mo", 2.621, 7.956, 5.344], ["P", 0.911, 0.175, 11.521], ["P", 0.911, 0.175, 8.05], ["Mo", 0.474, 11.017, 9.786], ["Mo", 2.719, 11.087, 11.061], ["Mo", 2.719, 11.087, 8.511]], "their_moments_muB": [0.01, 0.0, 0.04, 0.03, 0.0, 0.0, -0.01, 0.0, -0.02, -0.02, 0.08, 0.08, 0.2, 0.2, -0.02, -0.02, 0.05, -0.01, -0.01, 0.24, 0.24, -0.15, -0.15, 0.0, 0.0, 0.0, -1.09, -1.09, 0.5, 0.5, 0.0, 0.0, 0.0, 0.0, -0.07, -0.02, -0.02, 1.34, 1.34, -0.05, -0.05, 0.31, 0.07, 0.07]}, "notes_on_the_results": {"doubts": ["It has moments in r²SCAN, unlike the bulk in these runs. r²SCAN tends to overestimate a metal's moments, so they may be too large or spurious.", "The methods differ by over half on the largest moment, which is part of their spread."]}, "run_times": ["r²SCAN relaxation of a bulk crystal, in VASP, 2 runs (2 atoms): 23 to 80 s each on 16 vCPUs (AMD EPYC).", "r²SCAN bands of a bulk crystal, in VASP (2 atoms): 307 s on 16 vCPUs (AMD EPYC).", "PBEsol relaxation of a bulk crystal, in VASP, 2 runs (2 atoms): 12 to 25 s each on 16 vCPUs (AMD EPYC).", "PBEsol bands of a bulk crystal, in VASP (2 atoms): 85 s on 16 vCPUs (Intel Xeon).", "RPBE relaxation of a bulk crystal, in VASP, 2 runs (2 atoms): 9 to 28 s each on 16 vCPUs (AMD EPYC).", "RPBE bands of a bulk crystal, in VASP (2 atoms): 112 s on 16 vCPUs (AMD EPYC).", "PBEsol bands with spin–orbit coupling of a bulk crystal, in VASP (2 atoms): 344 s on 16 vCPUs (AMD EPYC).", "PBEsol relaxation of a wire, in VASP, 2 runs (44 atoms): 2,495 to 3,015 s each on 32 vCPUs (AMD EPYC).", "r²SCAN relaxation of a wire, in VASP, 2 runs (44 atoms): 2,816 to 3,951 s each on 32 vCPUs (AMD EPYC).", "r²SCAN single point of a wire, in VASP, 3 runs (44 atoms): 1,491 to 4,190 s each on 32 vCPUs (AMD EPYC, Intel Xeon).", "r²SCAN relaxation of a wire, in VASP, which ended unfinished (44 atoms): 6,221 s on 32 vCPUs (Intel Xeon).", "r²SCAN bands of a wire, in VASP (44 atoms): 14,218 s on 32 vCPUs (AMD EPYC).", "r²SCAN single point of a bulk crystal, in VASP (2 atoms): 176 s on 16 vCPUs (Intel Xeon).", "PBEsol bands of a wire, in VASP (44 atoms): 4,074 s on 32 vCPUs (AMD EPYC).", "PBEsol single point of a wire, in VASP (44 atoms): 1,264 s on 32 vCPUs (Intel Xeon).", "PBEsol single point of a bulk crystal, in VASP (2 atoms): 46 s on 16 vCPUs (AMD EPYC).", "RPBE bands of a wire, in VASP (44 atoms): 5,926 s on 32 vCPUs (AMD EPYC).", "RPBE single point of a wire, in VASP (44 atoms): 1,759 s on 32 vCPUs (Intel Xeon).", "RPBE single point of a bulk crystal, in VASP (2 atoms): 57 s on 16 vCPUs (AMD EPYC)."]}